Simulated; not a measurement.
{"capacitor": "A film of wurtzite Ga₀.₆₇Sc₀.₃₃N (0001), 8 cation planes thick, at the polar bulk's lattice, between Si-ended CoSi₂(111) electrodes", "model": "It's a periodic stack at 0 K, which starts as one domain with abrupt, coherent interfaces, though the search may move their outermost anions. One slab of the electrode joins the film's top to the next image's bottom, which shorts the capacitor. The cell's area is 85.2 Å², each plane has 9 of the film's cations, and the electrodes are strained onto it. The alloy is one ordered arrangement, with the same composition in every layer, and its rarer cations in zigzag chains of neighbours across the film, so its gap can differ from a random alloy's. Unless a change is named, the film starts stoichiometric, in whole bilayers. Polarisation is counted from the flat, layered form's, so it points to the metal-polar face.", "method": "Plane-wave PAW DFT in VASP 6.6.1 at 520 eV, with 2 irreducible k-points, Gaussian smearing of 0.15 eV and no spin. For each face the learned potential PET-MAD proposed structures, from a basin-hopping search of the registry and the outermost atoms' places, at one orientation of the electrode. Where it found several low ones, they were ranked by three DFT steps each, in a film of 6 cation planes whose middle was held as in the bulk. The whole stack's atoms and its third cell vector were then relaxed in r²SCAN+rVV10, with PET-MAD proposing the steps. Every other method is a single point on that structure. A barrier is the distance from the Fermi level to the film's band edge, extrapolated to its outermost cations along the straight line of the electrostatic potential at its middle's atoms, whose slope is the field. In a polar (001) fluorite that line is fitted with a tail from each face, which falls to 31% a plane, so its field is the one that the middle would have without the faces' distortions. r²SCAN+rVV10's edges are those of a crystal that repeats the film's middle, on a Γ-centred mesh and without spin–orbit coupling. Each other method's edges are those, moved by its difference from r²SCAN+rVV10 in the bulk. r²SCAN+rVV10, PBEsol, LDA and RPBE, whose gaps are too small, are each self-consistent in the whole stack. The values with HSE06's edges keep r²SCAN+rVV10's potential and Fermi level in the stack. The polarisation is the Berry phase of the crystal that repeats the middle, and the displacement field adds the electrons' response to the film's field, by PBEsol's optical permittivity. A layer's offset is null where it lacks a fifth or more of the bulk's anions. A contact is a pair within 1.2 times the sum of its covalent radii, and isn't a bond where anions lie between two metals.", "known_errors": "These ideal interfaces miss our marks against measured ones, which are rough, oxidised and full of defects. Our 52 barriers with HSE06's edges are a mean of 0.6 eV (28%) off, counting three that we couldn't calculate as wholly wrong, and their changes between electrodes 0.47 eV (94%), with 71% of signs right. In GaN the Fermi level always came out too near the valence band, by up to 1.2 eV. In our own tests, HSE06 in the whole stack differed from its edges alone by a mean of 0.15 eV, and by up to 0.7 (25%). An electrode twice as thick moved two stacks' barriers by up to 0.07 eV (3%), and Quantum ESPRESSO matched VASP's PBEsol barriers to a mean of 0.01 eV (under 1%). The barriers' changes on switching also miss our mark. Eight are a mean of 0.7 eV (130%) from measured ones, which is worse than guessing no change. SrRuO₃'s screening length on BaTiO₃ is 2.1 and 3.4 times two measured ones. An electrode twice as thick moved two stacks' changes by 0.05 eV (14 and 10%). Faces of nearly the same energy can have very different barriers, and the search can miss a lower one. Between HfO₂, Hf₀.₅Zr₀.₅O₂ and ZrO₂ on one electrode, beyond the usual shift between those films, 30% of the barriers differed by over 0.25 eV (14% of their mean), and the worst by 2.5 eV, which can reverse the change on switching. So such a difference may come from the face that was found, and not from the film or electrode.", "numerical_checks": "The relaxation took 6 DFT points, and left a largest force of 0.022 eV/Å. A single point with spin ended with no moment over 0.05 µB. A finer k-mesh moves PBEsol's barriers by up to 0.027 eV (0.9% of its gap), and the voltage across the film from 0.557 to 0.572 V (by 3%).", "the_film's_bulk": {"lattice": "stress-free", "atoms_in_its_cell": 12, "that_cell's_r²SCAN+rVV10_edges_A": [5.725, 5.725, 5.174], "angles_deg": [90.0, 90.0, 120.0], "gaps_eV": {"r²SCAN+rVV10": 3.49, "PBEsol": 3.05, "LDA": 3.09, "RPBE": 3.19, "HSE06": 4.32}, "the_polar_phase's_r²SCAN+rVV10_polarisation_across_the_film_uC_per_cm2": 114.9, "its_PBEsol_optical_permittivity": 6.32}, "the_electrodes": {"crystal": "fluorite-type CoSi₂", "face": "Si-ended CoSi₂(111)", "r²SCAN+rVV10_bulk_a_b_c_A": [5.307, 5.307, 5.307], "principal_strains_to_fit_the_film_percent": [-0.1, -0.1], "atomic_planes": 9, "atoms_in_its_first_plane": {"Si": 7}}, "on_switching": {"about": "The downward state is the upward one inverted. Each polarity has its own lowest interfaces, so these include any change in their bonding or registry, which a real electrode may not follow. The effective screening length is ε₀ times the barrier's change over the displacement field's, and is negative where that bonding outweighs the imperfect screening.", "either_electrode": {"electron_barrier_with_the_polarisation_pointing_away_less_towards_it_eV": {"r²SCAN+rVV10": -0.66, "PBEsol": -0.56, "LDA": -0.55, "RPBE": -0.59, "the_methods_agree_in_sign": "yes", "PBEsol_on_a_finer_k-mesh": -0.57}, "r²SCAN+rVV10_effective_screening_length_A": -0.025}}, "polarised_upwards": {"outcome": "It stays polar, with 103% of the bulk's polarisation across its middle.", "between_the_outermost_cation_planes_A": 18.22, "barriers_at_the_bottom_and_top_eV": {"HSE06's edges on r²SCAN+rVV10's line-up": {"for_electrons": [1.19, 1.86], "for_holes": [3.13, 2.47]}, "r²SCAN+rVV10": {"for_electrons": [0.86, 1.53], "for_holes": [2.63, 1.96]}, "PBEsol": {"for_electrons": [0.66, 1.22], "for_holes": [2.39, 1.83]}, "LDA": {"for_electrons": [0.71, 1.26], "for_holes": [2.39, 1.85]}, "RPBE": {"for_electrons": [0.76, 1.34], "for_holes": [2.44, 1.85]}, "PBEsol_on_a_finer_k-mesh": {"for_electrons": [0.64, 1.21], "for_holes": [2.42, 1.85]}}, "upward_field_in_the_film_MV_per_cm": {"r²SCAN+rVV10": 3.6, "PBEsol": 3.1, "LDA": 3.0, "RPBE": 3.2}, "r²SCAN+rVV10_in_the_middle": {"upward_polarisation_of_its_structure_at_no_field_uC_per_cm2": 117.9, "upward_displacement_field_uC_per_cm2": 119.9, "strain_across_the_film_percent": 0.3}, "r²SCAN+rVV10_cation_planes_from_the_bottom": {"height_A": [0.0, 2.61, 5.21, 7.8, 10.4, 12.99, 15.58, 18.22], "cations'_offset_above_their_layer's_anions_A": [0.59, 0.6, 0.6, 0.6, 0.6, 0.6, 0.59, 0.65], "that_offset_in_the_bulk_A": [0.58, 0.58, 0.58, 0.58, 0.58, 0.58, 0.58, 0.58], "states_at_the_Fermi_level_per_eV_and_cation": [0.018, 0.0013, 0.0002, 5e-05, 0.00017, 0.0017, 0.0082, 0.079], "cations'_mean_Bader_charge_e": [1.67, 1.69, 1.69, 1.7, 1.7, 1.69, 1.69, 1.48]}, "r²SCAN+rVV10_interfaces": {"bottom": {"outermost_cations_to_the_electrode's_first_plane_A": 2.33, "that_plane's_buckling_A": 0.13, "outermost_non-metals'_heights_beyond_those_cations_A": {"N": [0.39, 0.49, 0.49, 0.54, 0.57, 0.66, 0.67, 0.72, 0.83]}, "contacts_from_the_film_to_the_electrode": [{"pair": "N–Si", "per_nm2": 8.2, "shortest_and_mean_A": [1.8, 1.83]}, {"pair": "N–Co", "per_nm2": 3.5, "shortest_and_mean_A": [2.08, 2.19]}, {"pair": "Ga–Si", "per_nm2": 1.2, "shortest_and_mean_A": [2.55, 2.55]}, {"pair": "Sc–Co", "per_nm2": 3.5, "shortest_and_mean_A": [2.73, 2.81]}, {"pair": "Sc–Si", "per_nm2": 5.9, "shortest_and_mean_A": [2.74, 2.94]}], "Bader_charge_of_the_electrode's_nearer_half_e_per_nm2": 5.33, "outermost_non-metals'_mean_Bader_charges_e": {"N": -1.78}, "search": "PET-MAD relaxed 192 structures, and DFT tried 4. In J/m² over the chosen one they had 0.04, 0.00, 0.11, 0.14 in r²SCAN+rVV10, roughly, and -0.01, 0.00, 0.02, 0.03 on PET-MAD."}, "top": {"outermost_cations_to_the_electrode's_first_plane_A": 2.29, "that_plane's_buckling_A": 0.17, "outermost_non-metals'_heights_beyond_those_cations_A": {"N": [-0.68, -0.68, -0.67, -0.65, -0.65, -0.64, -0.63, -0.63, -0.59]}, "contacts_from_the_film_to_the_electrode": [{"pair": "Ga–Si", "per_nm2": 7.0, "shortest_and_mean_A": [2.52, 2.57]}, {"pair": "Sc–Si", "per_nm2": 9.4, "shortest_and_mean_A": [2.71, 3.08]}, {"pair": "Sc–Co", "per_nm2": 4.7, "shortest_and_mean_A": [2.76, 3.18]}, {"pair": "Ga–Co", "per_nm2": 3.5, "shortest_and_mean_A": [2.8, 2.88]}], "Bader_charge_of_the_electrode's_nearer_half_e_per_nm2": -2.49, "outermost_non-metals'_mean_Bader_charges_e": {"N": -1.64}, "search": "PET-MAD relaxed 192 structures, and DFT tried 4. In J/m² over the chosen one they had 0.00, 0.11, 0.03, 0.20 in r²SCAN+rVV10, roughly, and 0.00, 0.04, 0.06, 0.14 on PET-MAD."}}, "r²SCAN+rVV10_structure": {"formula": "Ga48N72Sc24Si42Co21", "cell_A": [[0.0, 9.916, 0.0], [-8.587, 4.958, 0.0], [2.7, 1.211, 30.075]], "only_these_atoms_are_printed": "those from 0.7 Å inside the outermost cations' planes to 3.7 Å outside", "atoms_x_y_z_A": "Si -7.88 12.42 -3.62; Si -5.39 5.37 -3.57; Si -4.22 11.75 -3.50; Si -1.92 4.66 -3.49; Co -0.19 3.31 -3.47; Co -2.47 10.37 -3.29; Co -5.03 7.59 -3.15; Co -1.37 6.77 -2.95; Co -6.30 10.93 -2.71; Co -7.40 4.81 -2.59; Co -3.83 3.86 -2.50; Si -0.96 8.92 -2.40; Si -7.17 7.12 -2.38; Si -1.88 2.42 -2.35; Si -8.43 10.14 -2.33; Si -4.38 9.66 -2.30; Si -3.52 6.22 -2.29; Si -5.99 13.05 -2.27; N -6.56 11.93 -0.83; N -6.89 7.80 -0.72; N -1.36 2.03 -0.67; N -1.09 8.37 -0.66; N -0.31 5.11 -0.57; N -3.76 6.59 -0.54; N -3.92 3.33 -0.49; N -3.99 9.81 -0.49; N -6.68 4.90 -0.39; Sc -6.13 9.86 -0.20; Sc -0.10 0.28 -0.10; Sc -2.63 4.84 -0.10; Ga -8.44 11.91 -0.05; Ga -5.65 6.49 0.04; Ga -2.92 8.25 0.04; Ga -3.13 11.57 0.06; Ga -0.03 3.27 0.06; Ga -5.65 3.41 0.25; N -2.84 1.72 17.53; N -2.87 8.25 17.54; N -3.04 5.07 17.55; N -5.63 3.28 17.57; N -0.04 3.17 17.57; N -8.48 11.69 17.57; N -5.77 6.79 17.59; N -0.10 9.87 17.59; N -5.81 9.96 17.63; Sc -0.99 4.99 17.93; Ga -3.77 3.36 18.19; Sc -6.68 4.99 18.19; Ga -0.97 8.24 18.20; Ga -3.91 6.74 18.24; Ga -6.61 11.64 18.26; Ga -6.80 8.33 18.27; Ga -1.02 1.57 18.27; Sc -3.82 9.95 18.41; Si -2.02 8.59 20.47; Si -3.41 2.26 20.47; Si -8.22 6.44 20.48; Si -4.55 5.69 20.49; Si -5.80 9.23 20.50; Si -7.04 12.80 20.52; Si -0.89 5.02 20.64; Co -4.09 7.86 20.87; Co -1.71 10.78 20.90; Co -6.61 5.01 20.94; Co -5.44 11.36 21.01; Co -7.81 8.54 21.05; Co -0.48 7.16 21.14; Co -2.95 4.30 21.18; Si -3.72 10.01 21.74; Si -6.14 7.12 21.76; Si -0.09 9.32 21.79; Si -2.53 6.44 21.88; Si -5.00 3.58 21.88; Si -1.29 2.92 21.91"}}, "run_times": ["r²SCAN+rVV10 relaxation of the film's bulk crystal in VASP (12 atoms): 2,626 s on 32 vCPUs (AMD EPYC).", "r²SCAN+rVV10, PBEsol, LDA, RPBE, TASK band edges of the film's bulk crystal in VASP (12 atoms): 239 s on 32 vCPUs (AMD EPYC).", "HSE06 band edges of the film's bulk crystal in VASP (12 atoms): 3,749 s on 32 vCPUs (AMD EPYC).", "r²SCAN+rVV10 Berry phases and PBEsol optical permittivity of the film's bulk crystal in VASP (12 atoms): 886 s on 32 vCPUs (AMD EPYC).", "r²SCAN+rVV10 relaxation of an electrode's bulk crystal in VASP (12 atoms): 708 s on 16 vCPUs (AMD EPYC).", "search for an interface's structure with the learned potential PET-MAD, 2 runs (135 atoms): 557 to 806 s each on 32 vCPUs (AMD EPYC, Intel Xeon).", "first relaxation of a capacitor with the learned potential PET-MAD, 8 runs (171 to 207 atoms): 18 to 35 s each on 8 vCPUs (AMD EPYC, Intel Xeon).", "r²SCAN+rVV10 relaxation of a capacitor in VASP, with steps from PET-MAD, 8 runs (171 to 207 atoms): 2,545 to 7,664 s each on 32 vCPUs (AMD EPYC, Intel Xeon).", "r²SCAN+rVV10 single point of a capacitor in VASP, with Bader charges by critic2 (207 atoms): 1,907 s on 32 vCPUs (AMD EPYC).", "PBEsol, LDA, RPBE single points of a capacitor in VASP (207 atoms): 2,134 s on 32 vCPUs (Intel Xeon).", "PBEsol single point of a capacitor in VASP (207 atoms): 1,218 s on 32 vCPUs (AMD EPYC).", "r²SCAN+rVV10 single point of a capacitor with spin in VASP (207 atoms): 4,925 s on 32 vCPUs (AMD EPYC).", "r²SCAN+rVV10 band edges and Berry phase of a crystal that repeats the film's middle in VASP (12 atoms): 111 s on 32 vCPUs (AMD EPYC)."]}